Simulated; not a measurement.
{"material": "β-Al₀.₇₅In₀.₅Ga₀.₇₅O₃/β-Al₀.₂₅Ga₁.₇₅O₃ on β-Ga₂O₃(001)", "family": "junctions of β-Ga₂O₃'s alloys", "design": {"substrate": "beta-Ga2O3", "face": "001", "first": "beta-Al0.75In0.5Ga0.75O3", "second": "beta-Al0.25Ga1.75O3"}, "junction": "β-Al₀.₇₅In₀.₅Ga₀.₇₅O₃/β-Al₀.₂₅Ga₁.₇₅O₃ on β-Ga₂O₃(001)", "structure": "β-gallia", "substrate": "β-Ga₂O₃", "face": "(001)", "method": {"program": "dft", "version": "0.2.0 for most permittivities and relaxations of superlattices", "settings": "PAW at 520 eV. Each layer is relaxed in r²SCAN as a strained bulk crystal. Its band edges are those of a dielectric-dependent hybrid, which is PBE0 with its share of exact exchange set once to the inverse of the layer's electronic permittivity in r²SCAN. r²SCAN adds the shifts from a finer k-mesh and from spin–orbit coupling. The potentials at the atoms of an r²SCAN superlattice line up the two layers, whose middles are held while the interfaces relax, and the barriers are the mean of its two interfaces'."}, "check_against_measurements": {"summary": "The barrier for electrons was compared with 10 measured junctions of β-(Al,Ga)₂O₃ on β-Ga₂O₃ (Bhuiyan et al., 2020, 2021 and 2023; Wakabayashi et al., 2018), each a valence offset from photoemission plus measured gaps, with up to 52% Al, which was rounded to eighths. Its mean error was 0.07 eV in a value and 0.12 eV in a change between two junctions, but nine of the ten come from one laboratory and are uncertain by 0.15 to 0.2 eV, and four are on (100), which isn't offered here since its calculated value depends by up to 0.2 eV on where the alloy's cell is cut. The barrier for holes, on which the type of alignment rests, failed its check, and the face's effect, alloys with In or more Al, other substrates and the gaps are unchecked.", "properties": {"barrier for electrons": {"bar": "met", "least_change_taken_as_resolved": "0.2 eV"}}, "failed": {"barrier for holes": "an error in a change of 0.133 eV, against a bar of 0.06 and 0.125 for predicting no change"}}, "warnings": "An alloy is one small ordered cell, the interfaces are undoped, and the atoms don't vibrate. Whether a layer could be grown, or would relax its strain, separate or take another structure, is untested.", "definitions": "The barrier for electrons is the second layer's conduction edge less the first's, and that for holes is the first's valence edge less the second's. Of the four methods, the last is the result, and the only one that the check against measurements speaks of. The substrate only sets the lattice in the plane. Strain is positive under tension, against a lattice that in an alloy is interpolated linearly between calculated ones.", "barriers_from_the_first_layer_into_the_second_eV": {"r²SCAN": {"electrons": 0.093, "holes": 0.185}, "HSE06": {"electrons": 0.157, "holes": 0.19}, "dielectric-dependent hybrid": {"electrons": 0.126, "holes": 0.116}, "that hybrid with spin–orbit coupling": {"electrons": 0.125, "holes": 0.116}}, "calculated_alignment": "straddling (type I)", "layers": [{"material": "β-Al₀.₇₅In₀.₅Ga₀.₇₅O₃", "is_an_ordered_model_of_an_alloy": true, "strains_along_the_cell_vectors_in_the_plane_percent": [-1.57, -1.46], "principal_strains_in_the_plane_percent": [-1.57, -1.46], "strain_along_the_growth_percent": 1.46, "mean_bonds_A": {"In–O": 2.13, "Al–O": 1.963, "Al–O in tetrahedra": 1.796, "Ga–O in tetrahedra": 1.834}, "electronic_permittivity_r2scan": 3.53, "share_of_exact_exchange": 0.283, "orbitals_of_the_edges_r2scan": {"valence": {"O 2s": 0.005, "O 2p": 0.97, "Al 3p": 0.011}, "conduction": {"O 2s": 0.274, "O 2p": 0.11, "In 5s": 0.237, "In 5p": 0.017, "Al 3s": 0.089, "Ga 4s": 0.261, "Ga 4p": 0.006}}, "gap_eV": {"r²SCAN": 2.868, "HSE06": 3.937, "dielectric-dependent hybrid": 4.989, "that hybrid with spin–orbit coupling": 4.99}, "structure_before_relaxing_A": {"symbols": ["O", "O", "O", "O", "O", "O", "O", "O", "O", "O", "O", "O", "In", "Al", "In", "Al", "Al", "Ga", "Ga", "Ga"], "cell": [[12.254, 0.0, 0.0], [0.0, 3.039, 0.0], [-1.319176, 0.0, 5.747378]], "positions": [[1.876801, 0.0, 0.632212], [8.003801, 1.5195, 0.632212], [5.738956, 0.0, 1.477076], [11.865956, 1.5195, 1.477076], [9.557578, 0.0, 2.511604], [3.430578, 1.5195, 2.511604], [1.377246, 0.0, 3.235774], [7.504246, 1.5195, 3.235774], [5.195868, 0.0, 4.270302], [-0.931132, 1.5195, 4.270302], [9.058023, 0.0, 5.115166], [2.931023, 1.5195, 5.115166], [7.673419, 0.0, 1.804677], [1.546419, 1.5195, 1.804677], [3.261405, 0.0, 3.942701], [9.388405, 1.5195, 3.942701], [10.880709, 0.0, 1.178212], [4.753709, 1.5195, 1.178212], [0.054115, 0.0, 4.569165], [6.181115, 1.5195, 4.569165]]}, "structure_after_relaxing_A": {"symbols": ["O", "O", "O", "O", "O", "O", "O", "O", "O", "O", "O", "O", "In", "Al", "In", "Al", "Al", "Ga", "Ga", "Ga"], "cell": [[12.254, 0.0, 0.0], [0.0, 3.039, 0.0], [-1.298709, 0.0, 5.778112]], "positions": [[1.706125, 0.0, 0.634232], [8.162455, 1.5195, 0.583426], [5.629499, 0.0, 1.453882], [11.808489, 1.5195, 1.432512], [9.77017, 0.0, 2.624426], [3.262565, 1.5195, 2.322403], [1.208313, 0.0, 3.103068], [7.707022, 1.5195, 3.462701], [5.336632, 0.0, 4.300898], [-0.90853, 1.5195, 4.318734], [9.261137, 0.0, 5.210167], [2.773596, 1.5195, 5.185341], [7.724543, 0.0, 1.924973], [1.375193, 1.5195, 1.734255], [3.252093, 0.0, 3.846607], [9.548168, 1.5195, 4.074853], [10.920816, 0.0, 1.201477], [4.648084, 1.5195, 1.113076], [0.05838, 0.0, 4.596423], [6.308166, 1.5195, 4.657663]]}}, {"material": "β-Al₀.₂₅Ga₁.₇₅O₃", "is_an_ordered_model_of_an_alloy": true, "strains_along_the_cell_vectors_in_the_plane_percent": [0.46, 0.53], "principal_strains_in_the_plane_percent": [0.46, 0.53], "strain_along_the_growth_percent": -0.31, "mean_bonds_A": {"Al–O": 1.949, "Ga–O": 1.999, "Ga–O in tetrahedra": 1.846}, "electronic_permittivity_r2scan": 3.67, "share_of_exact_exchange": 0.272, "orbitals_of_the_edges_r2scan": {"valence": {"O 2p": 0.985, "Ga 4p": 0.006, "Ga 3d": 0.006}, "conduction": {"O 2s": 0.313, "O 2p": 0.026, "Al 3s": 0.04, "Ga 4s": 0.609, "Ga 4p": 0.011}}, "gap_eV": {"r²SCAN": 3.146, "HSE06": 4.284, "dielectric-dependent hybrid": 5.231, "that hybrid with spin–orbit coupling": 5.231}, "structure_before_relaxing_A": {"symbols": ["O", "O", "O", "O", "O", "O", "O", "O", "O", "O", "O", "O", "Al", "Ga", "Ga", "Ga", "Ga", "Ga", "Ga", "Ga"], "cell": [[12.254, 0.0, 0.0], [0.0, 3.039, 0.0], [-1.379751, 0.0, 5.600458]], "positions": [[1.870137, 0.0, 0.61605], [7.997137, 1.5195, 0.61605], [5.723388, 0.0, 1.439318], [11.850388, 1.5195, 1.439318], [9.531107, 0.0, 2.4474], [3.404107, 1.5195, 2.4474], [1.343142, 0.0, 3.153058], [7.470142, 1.5195, 3.153058], [5.150861, 0.0, 4.16114], [-0.976139, 1.5195, 4.16114], [9.004112, 0.0, 4.984407], [2.877112, 1.5195, 4.984407], [7.654398, 0.0, 1.758544], [1.527398, 1.5195, 1.758544], [3.219851, 0.0, 3.841914], [9.346851, 1.5195, 3.841914], [10.868291, 0.0, 1.148094], [4.741291, 1.5195, 1.148094], [0.005958, 0.0, 4.452364], [6.132958, 1.5195, 4.452364]]}, "structure_after_relaxing_A": {"symbols": ["O", "O", "O", "O", "O", "O", "O", "O", "O", "O", "O", "O", "Al", "Ga", "Ga", "Ga", "Ga", "Ga", "Ga", "Ga"], "cell": [[12.254, 0.0, 0.0], [0.0, 3.039, 0.0], [-1.396486, 0.0, 5.599711]], "positions": [[1.843575, 0.0, 0.601526], [7.944416, 1.5195, 0.662049], [5.793474, 0.0, 1.457774], [11.838712, 1.5195, 1.433347], [9.459689, 0.0, 2.403429], [3.411451, 1.5195, 2.442727], [1.345476, 0.0, 3.159349], [7.452186, 1.5195, 3.119068], [5.154377, -0.0, 4.171498], [-1.017407, 1.5195, 4.142018], [8.970772, 0.0, 4.974599], [2.899218, 1.5195, 5.010889], [7.633197, -0.0, 1.765073], [1.512568, 1.5195, 1.756513], [3.24458, 0.0, 3.853358], [9.325012, 1.5195, 3.817096], [10.842099, -0.0, 1.146138], [4.790543, 1.5195, 1.178612], [-0.018542, 0.0, 4.432052], [6.149741, 1.5195, 4.47]]}}], "superlattice": {"thicknesses_A": {"β-Al₀.₂₅Ga₁.₇₅O₃": 14.0, "β-Al₀.₇₅In₀.₅Ga₀.₇₅O₃": 14.4}, "atoms_held": [1, 4, 7, 10, 13, 16, 19, 21, 23, 25, 26, 28, 31, 34, 37, 39, 41, 44, 46, 48, 51, 53, 54, 56, 58, 60, 63, 66, 69, 72, 75, 78, 80, 82, 85, 88, 91, 93, 95, 98], "structure_before_relaxing_A": {"symbols": ["O", "O", "O", "O", "O", "O", "O", "O", "O", "O", "O", "O", "O", "O", "O", "O", "O", "O", "O", "O", "O", "O", "O", "O", "O", "O", "O", "O", "O", "O", "Al", "Al", "Al", "Ga", "Ga", "Ga", "Ga", "Ga", "Ga", "Ga", "Ga", "Ga", "Ga", "Ga", "Ga", "Ga", "Ga", "Ga", "Ga", "Ga", "O", "O", "O", "O", "O", "O", "O", "O", "O", "O", "O", "O", "O", "O", "O", "O", "O", "O", "O", "O", "O", "O", "O", "O", "O", "O", "O", "O", "O", "O", "In", "In", "Al", "Al", "In", "In", "In", "Al", "Al", "Al", "Al", "Al", "Ga", "Ga", "Ga", "Ga", "Ga", "Ga", "Ga", "Ga"], "cell": [[12.254, 0.0, 0.0], [0.0, 3.039, 0.0], [5.516012, 0.0, 28.444558]], "positions": [[1.843575, 0.0, 0.601526], [12.701089, 0.0, 6.201237], [11.304603, 0.0, 11.800948], [7.944416, 1.5195, 0.662049], [6.54793, 1.5195, 6.26176], [5.151444, 1.5195, 11.861471], [5.793474, 0.0, 1.457774], [4.396988, 0.0, 7.057485], [3.000502, 0.0, 12.657196], [11.838712, 1.5195, 1.433347], [10.442226, 1.5195, 7.033058], [9.04574, 1.5195, 12.632769], [9.459689, 0.0, 2.403429], [8.063203, 0.0, 8.00314], [6.666717, 0.0, 13.602851], [3.411451, 1.5195, 2.442727], [2.014965, 1.5195, 8.042438], [12.872479, 1.5195, 13.642149], [1.345476, 0.0, 3.159349], [12.20299, 0.0, 8.75906], [7.452186, 1.5195, 3.119068], [6.0557, 1.5195, 8.718779], [5.154377, 0.0, 4.171498], [3.757891, 0.0, 9.771209], [11.236593, 1.5195, 4.142018], [9.840107, 1.5195, 9.741729], [8.970772, 0.0, 4.974599], [7.574286, 0.0, 10.57431], [2.899218, 1.5195, 5.010889], [13.756732, 1.5195, 10.6106], [7.633197, 0.0, 1.765073], [6.236711, 0.0, 7.364784], [4.840225, 0.0, 12.964495], [1.512568, 1.5195, 1.756513], [12.370082, 1.5195, 7.356224], [10.973596, 1.5195, 12.955935], [3.24458, 0.0, 3.853358], [1.848094, 0.0, 9.453069], [9.325012, 1.5195, 3.817096], [7.928526, 1.5195, 9.416807], [10.842099, 0.0, 1.146138], [9.445613, 0.0, 6.745849], [8.049127, 0.0, 12.34556], [4.790543, 1.5195, 1.178612], [3.394057, 1.5195, 6.778323], [14.251571, 1.5195, 12.378034], [12.235458, 0.0, 4.432052], [10.838972, 0.0, 10.031763], [6.149741, 1.5195, 4.47], [4.753255, 1.5195, 10.069711], [9.819555, 0.0, 17.522566], [8.520846, 0.0, 23.300678], [4.021885, 1.5195, 17.47176], [14.977176, 1.5195, 23.249872], [13.742929, 0.0, 18.342216], [12.44422, 0.0, 24.120328], [7.667919, 1.5195, 18.320846], [6.36921, 1.5195, 24.098958], [5.6296, 0.0, 19.51276], [16.584891, 0.0, 25.290872], [11.375995, 1.5195, 19.210737], [10.077286, 1.5195, 24.988849], [10.620452, 0.0, 14.21329], [9.321743, 0.0, 19.991402], [8.023034, 0.0, 25.769514], [4.865161, 1.5195, 14.572923], [15.820452, 1.5195, 20.351035], [14.521743, 1.5195, 26.129147], [14.748771, 0.0, 15.41112], [13.450062, 0.0, 21.189232], [12.151353, 0.0, 26.967344], [8.503609, 1.5195, 15.428956], [7.2049, 1.5195, 21.207068], [5.906191, 1.5195, 26.98518], [6.419276, 0.0, 16.320389], [5.120567, 0.0, 22.098501], [16.075858, 0.0, 27.876613], [12.185735, 1.5195, 16.295563], [10.887026, 1.5195, 22.073675], [9.588317, 1.5195, 27.851787], [15.837973, 0.0, 18.813307], [14.539264, 0.0, 24.591419], [9.488623, 1.5195, 18.622589], [8.189914, 1.5195, 24.400701], [12.664232, 0.0, 14.956829], [11.365523, 0.0, 20.734941], [10.066814, 0.0, 26.513053], [6.706307, 1.5195, 15.185075], [5.407598, 1.5195, 20.963187], [16.362889, 1.5195, 26.741299], [6.780246, 0.0, 18.089811], [5.481537, 0.0, 23.867923], [12.761514, 1.5195, 18.00141], [11.462805, 1.5195, 23.779522], [9.470519, 0.0, 15.706645], [8.17181, 0.0, 21.484757], [6.873101, 0.0, 27.262869], [3.466305, 1.5195, 15.767885], [14.421596, 1.5195, 21.545997], [13.122887, 1.5195, 27.324109]]}, "structure_after_relaxing_A": {"symbols": ["O", "O", "O", "O", "O", "O", "O", "O", "O", "O", "O", "O", "O", "O", "O", "O", "O", "O", "O", "O", "O", "O", "O", "O", "O", "O", "O", "O", "O", "O", "Al", "Al", "Al", "Ga", "Ga", "Ga", "Ga", "Ga", "Ga", "Ga", "Ga", "Ga", "Ga", "Ga", "Ga", "Ga", "Ga", "Ga", "Ga", "Ga", "O", "O", "O", "O", "O", "O", "O", "O", "O", "O", "O", "O", "O", "O", "O", "O", "O", "O", "O", "O", "O", "O", "O", "O", "O", "O", "O", "O", "O", "O", "In", "In", "Al", "Al", "In", "In", "In", "Al", "Al", "Al", "Al", "Al", "Ga", "Ga", "Ga", "Ga", "Ga", "Ga", "Ga", "Ga"], "cell": [[12.254, 0.0, 0.0], [0.0, 3.039, 0.0], [5.516012, 0.0, 28.444558]], "positions": [[1.81564, 0.0, 0.565227], [12.701089, 0.0, 6.201237], [11.273629, 0.0, 11.785067], [7.98215, 1.5195, 0.707351], [6.54793, 1.5195, 6.26176], [5.200215, 1.5195, 11.901545], [5.820276, 0.0, 1.436935], [4.396988, 0.0, 7.057485], [3.08262, 0.0, 12.738999], [11.825872, 1.5195, 1.446438], [10.442226, 1.5195, 7.033058], [9.002365, 1.5195, 12.58653], [9.477206, 0.0, 2.404621], [8.063203, 0.0, 8.00314], [6.729063, 0.0, 13.722925], [3.403319, 1.5195, 2.447819], [2.014965, 1.5195, 8.042438], [12.895811, 1.5195, 13.504341], [1.341696, 0.0, 3.149281], [12.20299, 0.0, 8.75906], [7.458845, 1.5195, 3.13033], [6.0557, 1.5195, 8.718779], [5.155178, 0.0, 4.154091], [3.757891, 0.0, 9.771209], [11.239882, 1.5195, 4.157499], [9.840107, 1.5195, 9.741729], [8.970772, 0.0, 4.974599], [7.551734, 0.0, 10.575052], [2.899218, 1.5195, 5.010889], [13.799985, 1.5195, 10.614584], [7.651177, 0.0, 1.807956], [6.236711, 0.0, 7.364784], [4.948438, 0.0, 13.043087], [1.501136, 1.5195, 1.723356], [12.370082, 1.5195, 7.356224], [10.89548, 1.5195, 12.917937], [3.228551, 0.0, 3.851656], [1.848094, 0.0, 9.453069], [9.345748, 1.5195, 3.819392], [7.928526, 1.5195, 9.416807], [10.84639, 0.0, 1.104616], [9.445613, 0.0, 6.745849], [8.00874, 0.0, 12.364595], [4.794451, 1.5195, 1.214904], [3.394057, 1.5195, 6.778323], [14.35501, 1.5195, 12.352689], [12.235458, 0.0, 4.432052], [10.828855, 0.0, 10.021414], [6.149741, 1.5195, 4.47], [4.770574, 1.5195, 10.095139], [9.792238, 0.0, 17.512369], [8.520846, 0.0, 23.300678], [4.080018, 1.5195, 17.476286], [14.977176, 1.5195, 23.249872], [13.742929, 0.0, 18.342216], [12.438052, 0.0, 24.088171], [7.667919, 1.5195, 18.320846], [6.374507, 1.5195, 24.120589], [5.6296, 0.0, 19.51276], [16.573942, 0.0, 25.264687], [11.375995, 1.5195, 19.210737], [10.089571, 1.5195, 25.016176], [10.690639, 0.0, 14.30385], [9.321743, 0.0, 19.991402], [8.046003, 0.0, 25.784244], [4.827069, 1.5195, 14.412187], [15.820452, 1.5195, 20.351035], [14.499508, 1.5195, 26.108492], [14.799845, 0.0, 15.521052], [13.450062, 0.0, 21.189232], [12.205762, 0.0, 26.936748], [8.445514, 1.5195, 15.368503], [7.2049, 1.5195, 21.207068], [5.874996, 1.5195, 26.995199], [6.365664, 0.0, 16.302851], [5.120567, 0.0, 22.098501], [15.99585, 0.0, 27.751876], [12.181218, 1.5195, 16.320088], [10.887026, 1.5195, 22.073675], [9.708562, 1.5195, 27.938351], [15.837973, 0.0, 18.813307], [14.497399, 0.0, 24.581749], [9.488623, 1.5195, 18.622589], [8.214647, 1.5195, 24.40748], [12.752194, 0.0, 15.020475], [11.365523, 0.0, 20.734941], [10.09827, 0.0, 26.573631], [6.616737, 1.5195, 15.154596], [5.407598, 1.5195, 20.963187], [16.343621, 1.5195, 26.639465], [6.764218, 0.0, 18.08326], [5.481537, 0.0, 23.867923], [12.770145, 1.5195, 18.01149], [11.462805, 1.5195, 23.779522], [9.429498, 0.0, 15.705638], [8.17181, 0.0, 21.484757], [6.861022, 0.0, 27.225547], [3.547855, 1.5195, 15.745951], [14.421596, 1.5195, 21.545997], [13.142069, 1.5195, 27.379926]]}}, "run_times": ["r²SCAN relaxation of a strained layer in the DFT code, 2 runs (20 atoms): 27 to 53 s each on 16 vCPUs (AMD EPYC, Intel Xeon).", "r²SCAN bands and permittivity of a strained layer in the DFT code, 2 runs (20 atoms): 69 to 83 s each on 16 vCPUs (AMD EPYC).", "r²SCAN, HSE06, dielectric-dependent hybrid and spin–orbit levels of a strained layer in the DFT code, 2 runs (20 atoms): 104 to 134 s each on 16 vCPUs (Intel Xeon).", "r²SCAN relaxation of the superlattice (100 atoms): 78 s on 16 vCPUs (AMD EPYC)."]}